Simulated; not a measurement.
{"formula": "VAuGa", "space_group": "P4/nmm", "property": "magnetic ground state among collinear orders", "method": {"name": "r²SCAN", "program": "dft", "known_error": "On metals of V to Ni other than oxides and halides in our tests, it told rightly whether a magnet has a net moment or is an antiferromagnet in 82 of 96, made strong magnets' net moments 14% too large on average, and gave moments to 13 of 22 that have no magnetic order. Its competing phases and elements may have used any of our builds. Put on one zero, their energies agreed within 0.13 meV per atom in nine of ten, but about one magnetic run in fifty ended in another state."}, "notes": ["The moments are spins alone, and a site's is that within a sphere whose radius is about 0.4 of its atom's shortest bond.", "The values with spin–orbit coupling rest on a further run, with no atom moved and the spins started along c. All the others leave it out.", "Plain r²SCAN's moments in the antiferromagnetic metals that we tested were about right where the measured ones are large, but 1 to 2 μB too high where those are about 2 μB or less. Plain r²SCAN also gives moments, small or large, to many metals that have no magnetic order."], "caution": "Some of these results are doubtful; see the notes after them.", "values": {"magnetic_order": "antiferromagnetic", "kind_of_order_is_decided_in_this_method": true, "net_moment_μB_per_formula_unit": 0.0, "site_moments_μB": {"V": [1.36, -1.36]}, "with_spin_orbit": {"sizes_of_spin_moments_μB": {"V": 1.38}}, "without_it_on_the_same_k_points": {"sizes_of_spin_moments_μB": {"V": 1.38}}, "list_of_orders": [{"order": "the ground state's order (spins opposed in all of the V–V pairs at 2.51 Å and all at 8.26 Å)", "energy_meV_per_magnetic_atom": -12.9}, {"order": "spins opposed in all of the V–V pairs at 2.51 Å and none at 8.26 Å (1.0 μB on V)", "energy_meV_per_magnetic_atom": -10.0}, {"order": "no moments", "energy_meV_per_magnetic_atom": 0}]}, "structure": {"origin_choice": 2, "cell": {"a": 3.209, "c": 9.017}, "sites": [["V", "2c", 0.25, 0.25, 0.0664], ["Au", "2c", 0.25, 0.25, 0.3876], ["Ga", "2c", 0.25, 0.25, 0.7721]], "relaxed_in": "r²SCAN", "starting_structure": "a calculated one from the Alexandria database"}, "ground_state": {"method": "r²SCAN", "program": "dft", "energy_above_hull_meV_per_atom": 40}, "notes_on_the_results": {"notes": ["By their coarse meshes of k-points, the list's energies can be several meV off.", "Spins are opposed in all of the V–V pairs at 2.57 Å and in none at 3.21 Å. The spins form alternating (100) layers, 1.6 Å apart. Only some starts reach its moments, and DFT often gives such a metal moments that the real one lacks, so this one's may not be real.", "This is the lowest state found from nine collinear starts. The list's distances and energies, per V, are from rougher runs with fewer k-points, on the structure relaxed from parallel spins. With the two compared states relaxed and with the full k-points, this state lies 29 meV per V below the state without moments.", "This order ends lower than in the list, after a relaxation that strains the crystal by up to 1.2%."]}}